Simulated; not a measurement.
{"formula": "HfNi12Ga3", "space_group": "P4/mmm", "property": "orbital make-up of the electronic states", "method": {"name": "r²SCAN, with Löwdin's projections of the states", "program": "our DFT code", "known_error": "In our tests on 61 crystals, our DFT code and VASP agreed within 0.05 eV on a centre and 1 point on a share nine times in ten, but another choice of orbitals often changes a share by 10 to 60% of itself, and typically moves a centre by 0.1 eV, or by 0.3 for an early metal's d and 0.7 for a metal's p."}, "notes": ["Our DFT code projects the states on free atoms' orbitals, made orthogonal by Löwdin's method, and our own script averages over energy, so counts and shares are approximate.", "A shell's centre is the mean energy of the middle 80% of its filled states, over all its element's atoms, and its marks are the means around their 10% and 90% points. Its count includes its share of the bonds, so a formally empty shell has one too.", "Energies are from the Fermi level, and states are counted down to −12 eV, or −17 for Hf 5d, Ga 4s and Ga 4p. A shell may have gaps between its marks, so its centre is a mean and needn't be a level. Weight in a distant band can pull a mark far out, and the centre too.", "Densities of states are of both spins, and are converged to about 5%, except beside narrow peaks and in dips. Those at the Fermi level are averaged over about 0.1 eV, so beside a steep edge they take in its tail.", "The rest of the states lies in shells that aren't named, such as most elements' outer s, or in no orbital, as between the atoms. Most metals' empty p shells aren't projected on, so their neighbours' counts and shares take in part of that weight.", "These states are calculated without spin–orbit coupling, which would split Hf 5d.", "The remaining notes are on the crystal's structure and ground state.", "r²SCAN can give a metal moments that are too large, or that the real one lacks, and can choose the wrong order."], "caution": "The crystal's structure or ground state is in some doubt; see the notes after the results.", "structure": {"cell": {"a": 3.598, "c": 14.157}, "sites": [["Hf", "1a", 0, 0, 0], ["Ni", "1c", 0.5, 0.5, 0], ["Ni", "1d", 0.5, 0.5, 0.5], ["Ni", "2h", 0.5, 0.5, 0.2554], ["Ni", "4i", 0, 0.5, 0.1339], ["Ni", "4i", 0, 0.5, 0.3774], ["Ga", "1b", 0, 0, 0.5], ["Ga", "2g", 0, 0, 0.2562]], "relaxed_in": "r²SCAN", "starting_structure": "a calculated one from the Materials Project"}, "values": {"filled_shells": {"Hf 5d": {"electrons_per_atom": 3.3, "centre_eV": -3.23, "lower_mark_eV": -5.0, "upper_mark_eV": -1.2}, "Ni 3d": {"electrons_per_atom": 8.8, "centre_eV": -1.98, "lower_mark_eV": -3.7, "upper_mark_eV": -0.7}, "Ga 4s": {"electrons_per_atom": 1.3, "centre_eV": -7.41, "lower_mark_eV": -9.8, "upper_mark_eV": -2.1}, "Ga 4p": {"electrons_per_atom": 2.5, "centre_eV": -4.33, "lower_mark_eV": -7.4, "upper_mark_eV": -1.8}}, "states_at_the_fermi_level_per_eV_per_atom": 0.56, "mean_states_per_eV_per_atom_in_ranges_from_the_fermi_level": {"−1.5 to 0 eV": 1.89, "−0.3 to 0 eV": 0.53, "0 to 0.3 eV": 0.54, "0 to 1.5 eV": 0.43}, "shares_at_the_fermi_level_percent": {"Ni 3d": 86, "Ga 4p": 4, "Ga 4s": 2, "Hf 5d": 2, "the rest": 6}, "states_at_the_fermi_level_per_eV_per_atom_of_its_element": {"Hf 5d": 0.17, "Ni 3d": 0.64, "Ga 4s": 0.059, "Ga 4p": 0.12}}, "ground_state": {"method": "r²SCAN", "program": "our DFT code", "energy_above_hull_meV_per_atom": 4, "magnetic_order": "ferromagnetic", "kind_of_order_is_decided_in_this_method": false}, "notes_on_the_results": {"notes": ["Within 1.5 eV of the Fermi level the density of states, per eV and atom and averaged over about 0.1 eV, is highest (2.95) at −1.30 eV. It stays above half of that from −2.83 to −0.53 eV, which reaches beyond those 1.5 eV. Within 1.5 eV of the Fermi level it is lowest (0.26) at +0.50 eV.", "The remaining notes are on the crystal's structure and ground state.", "The magnetic order is undecided, since the lowest states are too close to rank with confidence."]}, "run_times": {"this_property": ["Our DFT code, r²SCAN single point with density of states (16 atoms, 300 k-points, 1,620-point k-mesh for the density of states, spin-polarised): 2.3 min on 16 vCPUs (Intel Xeon)."]}}